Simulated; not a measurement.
{"formula": "Be2Sn2As3P", "space_group": "C2", "property": "point defect", "of": {"defect": "O on P's site"}, "method": {"name": "HSE06 supercell at one k-point, with the atoms held where r²SCAN left them after a search in PBEsol, and corrected for its size", "program": "VASP 6.6.1, with our DFT code for the band gap and the permittivities, and pydefect 0.10.1 for the correction"}, "notes": ["Charges from +1 to −3 were calculated, in a supercell of 48 atoms whose images lie 10.4 Å apart. There, at one mean-value k-point, away from Γ, VASP relaxed 20 defect structures with PBEsol, and then, with r²SCAN, the best at each charge that the defect held. A relaxation stops, often at its first step in the second functional, once it is predicted to gain under 4 meV more in the first or 8 meV in the second, and that gain is counted. One that runs out of steps may have up to 50 meV left. The size correction (after Kumagai and Oba) uses a static permittivity of 12.8 to 13.1 by axis.", "Only the nearest neighbours are listed, so longer bonds may be left out."], "caution": "Some of these results are doubtful; see the notes after them.", "structure": {"cell": {"a": 12.473, "b": 5.562, "c": 5.561, "beta": 116.28}, "sites": [["Be", "4c", 0.1214, 0, 0.3804], ["Sn", "4c", 0.1241, 0.4876, 0.87], ["As", "2a", 0, 0.7955, 0], ["As", "4c", 0.2499, 0.7439, 0.6952], ["P", "2b", 0, 0.1954, 0.5]], "relaxed_in": "r²SCAN", "starting_structure": "a calculated one from the Open Quantum Materials Database"}, "values": {"host_band_gap_eV": 1.36, "stable_charges": [1, -1, -2], "further_charges_may_be_stable": true, "transition_levels": [{"charges": "+1/-1", "above_valence_band_eV": 0.27, "below_conduction_band_eV": 1.09}, {"charges": "-1/-2", "above_valence_band_eV": 1.25, "below_conduction_band_eV": 0.11}]}, "ground_state": {"method": "r²SCAN", "program": "our DFT code", "energy_above_hull_meV_per_atom": 3, "magnetic_order": "none"}, "notes_on_the_results": {"notes": ["VASP then ran HSE06 on five of the defect's structures and on the perfect cell, with the atoms held. Those are the states that were stable in r²SCAN or might become so, and the hybrid hasn't tested any other charge. The valence-band top is the perfect cell's highest level, moved by r²SCAN's step from its k-point to the true top, and the gap of 1.4 eV is HSE06's by our DFT code. These values leave out spin–orbit coupling, which narrows the ground state's gap by 0.09 eV.", "As the Fermi level rises through the gap, the defect's charge goes from +1 to −1, then −2. (+1/−1) lies 0.27 eV above the valence-band top and 1.09 eV below the conduction-band bottom. It takes more than one electron at once, but there the charge 0 lies 0.03 eV higher, so near that a negative U isn't shown. (−1/−2) lies 1.25 eV above the valence-band top and 0.11 eV below the conduction-band bottom.", "Counting from the valence-band top, the study from r²SCAN's energies, in the same gap, has (+1/−1) at 0.20 eV; (−1/−2) at 1.18 eV.", "At a charge of +1, it has 2 Be at 1.64 Å and 1 Sn at 2.32 Å, where P had 2 Be at 2.19 Å and 2 Sn at 2.54 Å (of which 1 Sn is now 3.02 Å away). At a charge of −1, it has 2 Be at 1.53 Å, where P had 2 Be at 2.19 Å and 2 Sn at 2.54 Å (of which 2 Sn are now 2.74 to 2.89 Å away), and lies 0.7 Å off the site. At a charge of −2, with one unpaired electron and 62% of the atoms' spin on two Sn and two As, it has 2 Be at 1.52 Å, where P had 2 Be at 2.19 Å and 2 Sn at 2.54 Å (of which 2 Sn are now 2.84 to 2.93 Å away), and lies 0.9 Å off the site.", "That near the conduction-band bottom, and at so high a charge, (−1/−2) may not lie in the gap at all, given the error of the correction for the cell's size. Not every starting structure settled in the search for a distortion that traps a hole at a charge of −1, so a lower state at a charge of 0 may have been missed.", "The remaining notes are on the crystal's structure and ground state.", "At its size, the gap in r²SCAN is typically 20 to 40% too narrow, by our tests, and can be under half the real one."], "on_the_method": {"known_error": "Twenty donors' levels were 0.13 eV from measured ones on average, but the eight deeper than 0.1 eV were 0.3 off and the worst 1.2."}}, "run_times": {"this_property": ["Our DFT code, r²SCAN single point (8 atoms, 48 k-points): 5 s on 4 vCPUs (AMD EPYC 9R45).", "Our DFT code, HSE06 single point with band energies (8 atoms, 5×5×5 k-mesh, bands at 3 k-points): 2.9 min on 16 vCPUs (AMD EPYC).", "Our DFT code, r²SCAN single point with band energies (8 atoms, 135 k-points, bands at 4 k-points): 10 s on 4 vCPUs (Intel Xeon 6975P-C).", "Our DFT code, r²SCAN DFPT Γ-point phonons, permittivity and Born charges with their ground state (8 atoms, 128 k-points, 432-point k-mesh for the density and further k-points of its own for the field's response): 55 s on 16 vCPUs (AMD EPYC).", "pydefect, finite-size charge corrections, 30 runs: 1 to 4 s each on 4 vCPUs (AMD EPYC), summing to 72 s.", "Its runs, timed or not, include those on the perfect crystal, and the semilocal search for the defect's structures."]}}